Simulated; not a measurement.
{"property": "binding of a point defect to a dislocation", "host": "GaP", "host_structure": "zinc-blende", "dislocation": "90° Shockley partial", "burgers_vector": "1/6⟨112⟩, 2.23 Å long", "line": "⟨110⟩", "glide_plane": "{111}", "core": "Ga core", "form": "glide set, with the double-period reconstruction", "defect": "Bi in place of P", "series": ["Substitutes for P, and its vacancy, at the 90° Shockley partial (Ga core; double period) in GaP, by defect", "Bi in place of P at the dislocations of GaP, by dislocation"], "definition": "The defect's energy in the perfect crystal less that at its best place found at the core, each over the same cell without it, so that a positive value means attraction. The defect is defined by the atoms added and removed, and may take any shape. The main value has the Fermi level at the middle of each method's own gap, and on each side the charge that HSE06 makes stable there, among those found. The cores' own bands keep their filling.", "cell": "A periodic cell of 576 atoms, 15.4 Å long along the line, has two straight dislocations of opposite sign, joined by a ribbon of intrinsic stacking fault. Each lies 19 Å from the nearest other, and the cell was strained to cancel its mean stress, except along the line. The two cores are chemically unlike, and can carry opposite charges, which shifts each one's electrostatic potential. One dislocation takes the defect.", "method": "Plane-wave PAW DFT in our DFT code, at 0 K, with no vibrations or spin–orbit coupling. Every run has a cutoff of 330 eV (the middle of its fade, and below the program's default for many elements) and Gaussian smearing of 0.01 eV. r²SCAN relaxed the structures, at its own lattice. The values in HSE06 and a dielectric-dependent r²SCAN hybrid (10.7% exact exchange, which is 1/ε∞ in r²SCAN) are single points on those. Each supercell's energy follows our DFT code's search for lower electronic states, magnetic ones included. The reference is a perfect supercell of 576 atoms with the same length along the line. Forces are under 0.02 eV/Å, at the k-point (¼, ¼, ¼). Charged cells have Kumagai and Oba's correction, with r²SCAN's static permittivity (a mean of 11.4), and the two cells are aligned by the potential at the atoms farthest from the cores. A charge counts only where our own test finds its carriers bound to the defect, and not spread through the cell or along a core. A carrier that only a hybrid's own relaxation would trap is missed.", "search": "At the core the learned potential PET-MAD made 64 relaxations, from unlike sites and from random leaps. At each charge of the main search another learned potential relaxed 44 starts. DFT relaxed 25 structures: the lowest of those and some sites picked for their strain or bonding, and at other charges its own lowest and some with a bond opened. The perfect crystal was searched likewise, with 3 in DFT.", "known_errors": "This kind of calculation missed its small check against measurements. In Si, r²SCAN binds neutral O 44% and neutral B 90% more strongly than measured, and neutral Au 53% more weakly, though measurements average over sites. A weaker check of sites, mostly against images of nitride alloys, passed with 9 of 10: in eight cases in GaN, AlN and diamond (four from one experiment) r²SCAN puts the solute on the observed side of the core, as its size alone would, and in GaN it picks the dislocation that gathers more Al, but not the one that gathers more Mg. Binding energies in other hosts, and the charge levels, are unchecked. In 15 repeats, a cell with 1.8 times the atoms changed r²SCAN's binding by 0.025 eV (3%) on average, and by up to 0.08 eV (20%) for a charged dopant in GaAs. In 5, a longer line changed it by 0.016 eV (1%) on average. In 29 random cases, two searches from different seeds, one twice as wide and neither with exchanges of atoms, gave main values within 0.05 eV in 25. For a vacancy and an interstitial in SiC they differed by 0.6 and 0.7 eV (19 and 66%). In 6 cases the energy at some charge differed by over 0.1 eV, so the other charges and the levels are less sure. On 67 bindings in 14 semiconductors, r²SCAN in VASP differed by 0.024 eV (2%) on average, and at most by 0.18 eV (43%), for Cu in InP. That leaves out five in which VASP ended in another spin state, and those in which it gave no value. In 58 tests of r²SCAN, PBEsol and RPBE on small cells, these settings gave forces within 0.5% of those at 600 eV with the default cores.", "charge": {"at_the_core": 0, "in_the_perfect_crystal": 0}, "binding_energy_eV": {"r²SCAN": 0.87, "HSE06": 0.86, "dielectric-dependent r²SCAN hybrid": 0.88}, "by_charge": {"+3": {"r²SCAN at the core": "5 Ga at 2.62–3.24 Å, 1.0 μB, but not stable while the clean core is neutral, so the core itself may hold these carriers", "r²SCAN in the perfect crystal": "not calculated"}, "+2": {"r²SCAN at the core": "5 Ga at 2.63–3.20 Å, 0.0 μB", "r²SCAN in the perfect crystal": "leaves holes in a band"}, "+1": {"r²SCAN at the core": "4 Ga at 2.65–2.72 Å, 1.0 μB", "r²SCAN in the perfect crystal": "not calculated"}, "0": {"r²SCAN at the core": "4 Ga at 2.65–2.73 Å, 0.0 μB", "r²SCAN in the perfect crystal": "4 Ga at 2.60–2.61 Å, 0.0 μB", "binding_eV": {"r²SCAN": 0.87, "HSE06": 0.86}}, "−2": {"r²SCAN at the core": "changes the other dislocation's bonds, probably by passing carriers to it", "r²SCAN in the perfect crystal": "leaves electrons in a band"}}, "charge_levels": {"about": "Transitions between the charges that count, in eV above the perfect crystal's valence edge, so with no shallow, hydrogen-like ones. HSE06 has only the charges that r²SCAN makes stable, or nearly so, in or near its gap, at the core or in the crystal. The core's are given only within the window in which the clean core stays neutral, as judged by the clean array's bands and by opening a bond to trap two carriers.", "r²SCAN": {"crystal's_gap": 1.85, "in_the_perfect_crystal": "none found", "window": [0.45, 1.27], "at_the_core": {"+2/0": 0.59}, "binding_eV_with_the_Fermi_level_at_the_window's_ends": [0.87]}, "HSE06": {"crystal's_gap": 2.23, "in_the_perfect_crystal": "none found", "window": [0.75, 1.72], "at_the_core": {"+2/0": 0.89}, "binding_eV_with_the_Fermi_level_at_the_window's_ends": [0.86]}}, "by_place": {"about": "r²SCAN's binding at each unlike place that it relaxed, with the charge 0 there and in the perfect crystal. It leaves out 3 where the defect didn't hold that charge or the other dislocation changed, which may be lower.", "columns": ["x from the core's middle (Å)", "y", "the clean site's volume (% over the crystal's)", "nearest atoms", "binding (eV)"], "rows": [[-2.2, -3.1, 8.3, "4 Ga at 2.65–2.73 Å", 0.87], [1.1, -3.2, 5.0, "4 Ga at 2.62–2.70 Å", 0.64], [0.6, -0.2, 1.4, "4 Ga at 2.60–2.68 Å", 0.18], [-10.2, -9.7, 0.2, "4 Ga at 2.60–2.61 Å", 0.02, "between the dislocations"], [3.2, 3.0, -3.5, "4 Ga at 2.57–2.61 Å", -0.35]]}, "structures_in_r²SCAN": {"about": "Of the main states. Atoms are given in Å from the guest, with z along the line, and at the core y normal to {111}. The crystal's nearest neighbours are 2.36 Å apart. A Löwdin charge depends on its basis, and suits only a comparison of the two places.", "clean_core": {"period_ang": 7.71, "in_7.71_ang_of_line": {"rings_of_3_4_5_or_7_atoms": {"5": 4, "7": 8}, "atoms_without_their_four_usual_neighbours": {"Ga bonded to 1 Ga and 3 P": 4}}, "shortest_and_longest_bonds_ang": {"Ga–P": [2.31, 2.51], "Ga–Ga": [2.46, 2.46]}, "least_and_greatest_bond_angle_deg": [93, 137]}, "at_the_core": {"ang_from_the_core's_middle": 3.8, "side": "away from the extra half-plane (stretched)", "clean_site's_Voronoi_volume_percent_over_the_crystal's": 8.3, "clean_site's_neighbours": {"Ga": 4}, "nearest_atoms": "4 Ga at 2.65–2.73 Å", "ang_off_its_site": 0.1, "host_atoms_that_moved_over_0.3_bonds": 0, "Lowdin_charge_e": 0.18, "moment_added_to_the_cell_muB": 0.0, "atoms": ["Bi 0.00 0.00 0.00", "Ga -1.50 0.66 -2.08", "Ga -1.54 0.65 2.08", "Ga -0.08 -2.68 -0.01", "Ga 2.63 0.72 -0.13", "Ga -0.72 3.83 0.20", "P -0.26 -0.24 3.89", "P 3.41 -0.14 1.92", "P -1.75 3.00 -1.83", "P -0.26 -0.23 -3.93", "P 3.43 -0.14 -2.14", "P 1.05 -3.40 1.94", "P 1.04 -3.40 -1.98", "P -1.99 2.96 2.00", "P -2.36 -3.41 -0.01", "P -3.67 -0.25 -1.97", "P -3.69 -0.28 1.92", "P 2.97 3.01 -0.37"]}, "in_the_perfect_crystal": {"nearest_atoms": "4 Ga at 2.60–2.61 Å", "ang_off_its_site": 0.0, "host_atoms_that_moved_over_0.3_bonds": 0, "Lowdin_charge_e": 0.19, "moment_added_to_the_cell_muB": 0.0, "relaxation_volume_from_the_cell's_pressure_ang3": 18.2, "atoms": ["Bi 0.00 0.00 0.00", "Ga -1.23 0.87 -2.12", "Ga -1.23 0.87 2.12", "Ga 2.46 0.87 0.00", "Ga 0.00 -2.61 0.00", "P 0.00 0.00 3.91", "P 0.00 0.00 -3.91", "P 1.13 -3.21 1.96", "P 1.13 -3.21 -1.96", "P 3.40 0.00 1.96", "P 3.40 0.00 -1.96", "P -2.27 -3.21 0.00", "P 2.27 3.21 0.00", "P -1.14 3.21 -1.96", "P -1.14 3.21 1.96", "P -3.40 0.00 1.96", "P -3.40 0.00 -1.96"]}}, "run_times": ["r²SCAN relaxation of the host alone in the dipole's cell, with a search for lower electronic states, in our DFT code (576 atoms): 44 s on one H200.", "a search of a defect's sites and shapes, with the learned potential PET-MAD, 2 runs (576 atoms): 163 to 419 s each on 16 vCPUs (AMD EPYC, AMD EPYC 9755).", "r²SCAN relaxation of the defect in the dipole's cell, with a search for lower electronic states, in our DFT code, 25 runs (576 atoms): 45 to 138 s each on one H100.", "relaxations with a learned potential, and not DFT, 8 runs (576 atoms): 3 to 9 s each on one shared H100.", "r²SCAN relaxation of the host after the guest has left, in the dipole's cell, with a search for lower electronic states, in our DFT code, 2 runs (576 atoms): 64 to 69 s each on one H100.", "HSE06 single point of the defect in the dipole's cell, with a search for lower electronic states, in our DFT code, 3 runs (576 atoms): 89 to 98 s each on one H100.", "HSE06 single point of the host alone in the dipole's cell, with a search for lower electronic states, in our DFT code (576 atoms): 79 s on one H200.", "r²SCAN relaxation of carriers that the clean core traps, in the dipole's cell, with a search for lower electronic states, in our DFT code, 2 runs (576 atoms): 54 to 75 s each on one H200.", "HSE06 single point of carriers that the clean core traps, in the dipole's cell, with a search for lower electronic states, in our DFT code (576 atoms): 81 s on one H200.", "dielectric-dependent r²SCAN hybrid single point of the defect in the dipole's cell, with a search for lower electronic states, in our DFT code (576 atoms): 120 s on one H100.", "dielectric-dependent r²SCAN hybrid single point of the host alone in the dipole's cell, with a search for lower electronic states, in our DFT code (576 atoms): 105 s on one H200.", "r²SCAN relaxation of the host alone in the perfect supercell, with a search for lower electronic states, in our DFT code (576 atoms): 35 s on one H200.", "r²SCAN relaxation of the defect in the perfect supercell, with a search for lower electronic states, in our DFT code, 3 runs (576 atoms): 42 to 66 s each on one H100.", "HSE06 single point of the defect in the perfect supercell, with a search for lower electronic states, in our DFT code (576 atoms): 90 s on one H100.", "HSE06 single point of the host alone in the perfect supercell, with a search for lower electronic states, in our DFT code (576 atoms): 79 s on one H200.", "dielectric-dependent r²SCAN hybrid single point of the defect in the perfect supercell, with a search for lower electronic states, in our DFT code (576 atoms): 123 s on one H100.", "dielectric-dependent r²SCAN hybrid single point of the host alone in the perfect supercell, with a search for lower electronic states, in our DFT code (576 atoms): 112 s on one H200."]}